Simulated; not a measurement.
{"material": "amorphous Sc₀.₇Be₀.₃O₀.₈₂N₀.₃₅ on GaN", "family": "amorphous insulators on GaN and silicon carbide", "design": {"channel": "GaN", "host": "Sc", "guest": "Be", "share": 0.3, "nitrogen": 0.3}, "what": "band alignment of amorphous Sc₀.₇Be₀.₃O₀.₈₂N₀.₃₅ on GaN(0001)", "method": "The line-up is the mean of 10 stacks in r²SCAN, and the insulator's edges are the median of 6 vibrating cells in dielectric-dependent PBE0. All were quenched with the learned potential PET-MAD. The channel's edges are HSE06's, with spin–orbit coupling. The code is our DFT code, but for the channel's lattice and spin–orbit shift and the permittivity, which are VASP's. The interfaces are abrupt, with no interlayer. A stack has a gap if r²SCAN gives it over 0.3 eV at its one k-point. The others are averaged in, and the barriers are unsound if they are the majority. The optical permittivity is from r²SCAN in VASP.", "check_against_measurements": {"summary": "Barriers for holes were compared with 18 photoemission values from three groups, mostly of simple oxides on GaN. A change of insulator within one group's values was 0.63 eV off, against 1.03 eV for predicting no change, but among the metal oxides alone it was hardly better than predicting no change. Barriers for electrons failed the same check (1.6 eV off, no better than no change), and oxynitrides, the interface's own dipole and the other properties are unchecked.", "properties": {"barrier for holes": {"bar": "missed, with an error in a change of 0.63 eV, where 0.5 was allowed and predicting no change gives 1.03", "least_change_taken_as_resolved": "0.65 eV"}}, "failed": {"barrier for electrons": "an error in a change of 1.63 eV, against a bar of 0.50 and 1.60 for predicting no change"}}, "known_limit": "Against 12 measured cases on GaN and SiC, ten of this method's conduction edges were within about 0.8 eV, as often high as low. MgO's was about 3 eV too low, and that of an oxide of Al and Ti 1.5 eV too high. So a change in the barrier for electrons between insulators was no better than predicting none.", "caveats": ["By our own rule, a cell is partly crystallised if its cations' strongest Bragg peak is over half a perfect crystal's. Glassy ones have 0.15 to 0.4 of it, and some lie between.", "The hybrid's gaps of these glasses can miss those of real films by about 2 eV either way. Silica's is 9.9 eV against a measured 8.9 (Afanas'ev and Stesmans, 2000), and MgO's barriers on GaN are 2.3 eV for holes and 0.1 for electrons, against a measured 1.2 and 2.8 (Supardan and colleagues, 2019)."], "percent_of_stacks_with_a_gap": 100.0, "channel_gap_ev": 3.154, "values": {"electron_barrier_ev": 1.246, "hole_barrier_ev": -0.032, "insulator_gap_ev": 4.368}, "standard_errors_of_sampling": {"electron_barrier_ev": 0.088, "hole_barrier_ev": 0.107, "insulator_gap_ev": 0.084}, "partly_crystallised_but_counted_with_the_rest": {"stacks": "0 of 10", "cells_of_the_glass": "0 of 6"}, "definitions": "The barrier for holes is the channel's valence edge less the insulator's, and that for electrons is the insulator's conduction edge less the channel's. By our own rule, the glass's valence edge passes over one filled level for every 20 anions, which in oxides usually puts it 0.2 to 0.7 eV under the highest, and with nitrogen can put it further. Its conduction edge passes over up to as many empty levels that are spread over fewer than ten atoms.", "run_times": ["r²SCAN and HSE06 on the channel's crystal in our DFT code (4 atoms): 11 s on 16 vCPUs (Intel Xeon).", "melt, quench and vibrations of the glass with PET-MAD, 6 runs (124 atoms): 1,016 to 3,190 s each on 4 vCPUs (AMD EPYC, Intel Xeon).", "r²SCAN relaxation of the glass in our DFT code, 6 runs (124 atoms): 239 to 608 s each on 16 vCPUs (Intel Xeon).", "levels of the glass in our DFT code, once with HSE06 and twice with dielectric-dependent PBE0, 6 runs (124 atoms): 340 to 691 s each on 16 vCPUs (Intel Xeon).", "melt and quench of the insulator on the channel with PET-MAD, 10 runs (304 atoms): 1,452 to 1,900 s each on 16 vCPUs (AMD EPYC).", "r²SCAN relaxation of the stack in our DFT code, 10 runs (394 atoms): 352 to 1,134 s each on 16 vCPUs (Intel Xeon)."]}